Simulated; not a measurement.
{"formula": "ScAuGe", "space_group": "F-43m", "property": "spin–orbit splittings at the band edges", "method": {"name": "r²SCAN with spin–orbit coupling", "program": "dft", "known_error": "In our tests on 11 semiconductors with no atom heavier than tellurium, r²SCAN's split-off energies were typically 5% under the measured ones (in Carrier and Wei, arXiv:cond-mat/0403409), while its gaps are usually too narrow, and its spin splittings have had only one test against measurement (Sakano et al., arXiv:1205.3005)."}, "notes": ["The bands, and so the gap, were made self-consistent with spin–orbit coupling, with no atom moved.", "The remaining notes are on the crystal's structure and ground state.", "In an intermetallic compound, boride, carbide or silicide of a transition metal, the gap in r²SCAN can be too wide as well as too narrow.", "With spin–orbit coupling a gap in r²SCAN is usually too narrow, so it needn't be nearer the real one than the gap without."], "caution": "The crystal's structure or ground state is in some doubt; see the notes after the results.", "structure": {"cell": {"a": 6.234}, "sites": [["Sc", "4a", 0, 0, 0], ["Au", "4c", 0.25, 0.25, 0.25], ["Ge", "4b", 0.5, 0.5, 0.5]], "relaxed_in": "r²SCAN", "starting_structure": "a calculated one from the Materials Project"}, "values": {"r²SCAN_gap_without_the_coupling_eV": 0.39, "r²SCAN_gap_with_the_coupling_eV": 0.23, "valence_top_at": "Γ", "conduction_bottom_at": "X", "valence_split_off_energy_eV": 0.67, "valence_spin_splitting_meV": 0, "conduction_spin_splitting_meV": 0, "conduction_spin_splitting_coefficient_α_eV_Å": 0.15}, "ground_state": {"method": "r²SCAN", "program": "dft", "energy_above_hull_meV_per_atom": 11, "magnetic_order": "none"}, "notes_on_the_results": {"notes": ["Without the coupling, the valence edge at Γ is a threefold level. With it, the edge there is fourfold, counting spins, and a twofold level lies 667 meV lower, which is the split-off energy.", "Without the coupling, the conduction edge isn't a threefold level that lies clear of the other bands, so it gets no split-off energy.", "Spins at the valence edge: the band's two branches lie within 1 meV of each other. At Γ the level is fourfold, or nearly, so no one linear coefficient describes it.", "Spins at the conduction edge: the band's two branches lie within 1 meV of each other. Near X they part by 2αk, with a linear coefficient α of 0.15 eV Å across [1 0 0] and next to nothing along it. The spins turn the opposite way to k as k goes round the point, in Dresselhaus's pattern. Their component along any one axis makes up at most 50% of their squared length, with each direction of k weighted by its splitting squared. The points that are equivalent to it, or nearly, have other axes, and over them all the share is 33%. Rashba's pattern makes up 0% of the spins' squared length, with the same weights.", "The remaining notes are on the crystal's structure and ground state.", "The crystal lies 11 meV per atom above another structure of this formula, a measured one (COD 1510169) in space group P6_3mc."]}, "run_times": {"this_property": ["r²SCAN+SOC single point with band energies (3 atoms, 6×6×6 k-mesh, with a search for the band edges over many further k-points): 9 s on 4 vCPUs (AMD EPYC)."]}}